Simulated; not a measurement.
{"formula": "Sr2Rh", "space_group": "Fm-3m", "property": "thermal expansion", "method": {"name": "harmonic phonons by finite displacements in r²SCAN", "program": "Our DFT code for the forces and phonopy 4.13 for the interpolation, with our own scripts for the force constants and sums", "known_error": "In our tests of r²SCAN, 11 of 136 crystals with a measured structure had an imaginary mode, and in 7 crystals whose lowest mode was at 20i to 73i cm⁻¹, VASP's lay within 9 cm⁻¹ of it."}, "notes": ["The electrons are smeared by 0.15 eV, which weakens any anomaly that comes from the Fermi surface.", "In a metal an imaginary mode can depend on the functional: in our test on a compound without moments, one of about 70i cm⁻¹ in r²SCAN was a real 75 in PBEsol.", "The k-points can move a metal's low modes far: in our tests a denser mesh raised one by half in one metal, and made a large imaginary one real in another.", "The remaining notes are on the crystal's structure and ground state.", "A real form can lie above another if it is made at high pressure or temperature. DFT can also misrank two forms, as r²SCAN puts rutile above anatase, and hcp Co above bcc."], "values": {"mean_linear_expansion_at_300_K_1e-6_per_K": null}, "structure": {"cell": {"a": 7.287}, "sites": [["Sr", "8c", 0.25, 0.25, 0.25], ["Rh", "4a", 0, 0, 0]], "relaxed_in": "r²SCAN", "starting_structure": "a calculated one from the Materials Project"}, "ground_state": {"method": "r²SCAN", "program": "our DFT code", "energy_above_hull_meV_per_atom": 94, "magnetic_order": "none"}, "notes_on_the_results": {"notes": ["No expansion was calculated, since the quasi-harmonic approximation needs every phonon to be real.", "There are imaginary modes at 1 of the 8 wavevectors that were calculated. The lowest calculated mode is 32i cm⁻¹ at X. It has 100% of its kinetic energy on Sr, and moves the atoms mostly along the wavevector. Sr moves furthest. So the crystal, as calculated, would distort at 0 K, unless zero-point motion prevents it. Heat can make such a structure stable, which harmonic phonons can't show.", "The remaining notes are on the crystal's structure and ground state.", "Another structure of this formula, one from Alexandria in space group Pnma, lies 29 meV per atom below the crystal."]}, "run_times": {"this_property": ["Our DFT code, r²SCAN single point, 2 runs (3 atoms): 13 s (12×12×12 k-mesh) and 14 s (16×16×16 k-mesh) on 4 vCPUs (Intel Xeon).", "Our DFT code, r²SCAN single point, 15 runs: from 21 s (3 atoms, 12×12×12 k-mesh) to 3.3 min (6 atoms, 2,048 k-points) on 16 vCPUs, summing to 23 min.", "phonopy, phonon spectrum and thermal properties from given force constants (3 atoms): 2 s on 4 vCPUs (AMD EPYC).", "phonopy, phonon density of states from given force constants (3 atoms): 3 s on 4 vCPUs (AMD EPYC).", "Together these used 6.1 vCPU-hours."]}}